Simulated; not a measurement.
{"formula": "Sc2BiSb", "space_group": "R-3m", "property": "relaxed structure and formation energy", "method": {"name": "r²SCAN+rVV10", "program": "dft"}, "notes": ["A learned potential took the relaxation's first steps, and DFT finished it. No distortion of lower symmetry was looked for, except any that an order of spins or orbitals brings, so the crystal may be unstable against one.", "The values with spin–orbit coupling rest on a further run, with no atom moved. All the others leave it out.", "The hull is built from a list of measured and predicted phases of these elements, in the same method. Most of those were relaxed by a learned potential and then loosely by DFT, which in a few left the potential's cell as it was.", "In our tests the cohesive energies of 22 transition metals missed by 0.4 eV per atom on average, and a compound carries its elements' errors in proportion.", "Without spin–orbit coupling, which lowers free atoms of Tl, Pb, Bi and Po, the cohesive energy is too high.", "The states at the Fermi level are averaged over about 0.1 eV.", "The formation energy is relative to hcp Sc (ferromagnetic in r²SCAN+rVV10, unlike the real metal; the moments lower that metal by about 40 meV per Sc atom), rhombohedral Bi and rhombohedral Sb."], "values": {"formation_energy_eV_per_atom": -0.994, "energy_above_hull_meV_per_atom": 7, "cohesive_energy_eV_per_atom": 4.44, "band_gap_eV": 0.0, "states_at_fermi_level_per_eV_per_atom": 0.15, "unenhanced_sommerfeld_coefficient_mJ_per_K2_per_mol_of_atoms": 0.36, "density_g_per_cm3": 6.73, "volume_Å3_per_atom": 25.94, "magnetic_order": "none", "formation_energy_with_spin_orbit_eV_per_atom": -0.988, "band_gap_with_spin_orbit_eV": 0.0, "states_at_fermi_level_with_spin_orbit_per_eV_per_atom": 0.17, "dimensions_of_bonding": 3, "is_polar": false, "nearest_neighbours_Å": {"Sc–Sb": 2.93, "Sc–Bi": 2.99}, "neighbours": {"Sc": "3 Sb at 2.93 Å and 3 Bi at 2.99 Å", "Bi": "6 Sc at 2.99 Å [octahedron]", "Sb": "6 Sc at 2.93 Å [octahedron]"}, "lowest_mixture_of_other_formulas": [{"formula": "ScSb", "space_group": "Fm-3m", "share_of_atoms": 0.5, "formation_energy_eV_per_atom": -1.13, "structure_is_from": "the Materials Project"}, {"formula": "ScBi", "space_group": "P6_3/mmc", "share_of_atoms": 0.5, "formation_energy_eV_per_atom": -0.864, "structure_is_from": "our own calculations"}], "energy_above_that_mixture_meV_per_atom": 3}, "structure": {"cell": {"a": 4.185, "c": 20.525}, "sites": [["Sc", "6c", 0, 0, 0.2478], ["Bi", "3a", 0, 0, 0], ["Sb", "3b", 0, 0, 0.5]], "relaxed_in": "r²SCAN+rVV10", "before_relaxation": {"source": "a calculated one from the Alexandria database", "space_group": "R-3m", "cell": {"a": 4.209, "c": 20.698}, "sites": [["Sc", "6c", 0, 0, 0.2474], ["Bi", "3a", 0, 0, 0], ["Sb", "3b", 0, 0, 0.5]]}}, "notes_on_the_results": {"notes": ["The crystal lies 7 meV per atom above another structure of this formula, one built by analogy with a form of Sc₂CBi, in space group P6_3/mmc. That structure has a formation energy of −1.001 eV per atom and 26.2 Å³ per atom, and is listed with 8 atoms in its primitive cell. On its own mesh of k-points, that structure's gap is zero in r²SCAN+rVV10.", "No lower state came from starting with parallel spins.", "Its electrons could fill whole bands, but these overlap the next by at least 1.22 eV."], "on_the_method": {"known_error": "On compounds with a large volume per atom in our tests, it missed measured formation enthalpies by 0.06 eV per atom and volumes by 1.7% on average. Its competing phases and elements may have used any of our builds. Put on one zero, their energies agreed within 0.13 meV per atom in nine of ten, but about one magnetic run in fifty ended in another state."}}, "run_times": {"relaxation_and_ground_state": ["The learned potential PET-MAD, first guess at the structure, which DFT may not use (4 atoms): 14 s on 4 vCPUs (AMD EPYC).", "r²SCAN+rVV10 single point, 4 runs (4 atoms): from 5 s (108 k-points, spin-polarised) to 12 s (338 k-points, spin-polarised, light settings) on 4 vCPUs (Intel Xeon), summing to 34 s.", "r²SCAN+rVV10 relaxation (4 atoms, 392 k-points, 4 steps): 18 s on 4 vCPUs (Intel Xeon).", "r²SCAN+rVV10 relaxation (4 atoms, 2,048 k-points, 4 steps): 13 s on 16 vCPUs (Intel Xeon).", "r²SCAN+rVV10 single point with band energies (4 atoms, 500 k-points, bands at 213 k-points): 12 s on 4 vCPUs (Intel Xeon).", "r²SCAN+rVV10 single point with density of states (4 atoms, 1,372 k-points): 31 s on 4 vCPUs (Intel Xeon).", "r²SCAN+rVV10+SOC single point with density of states (4 atoms, 1,372 k-points): 18 s on 16 vCPUs (Intel Xeon).", "Together these used 16 vCPU-minutes."]}}